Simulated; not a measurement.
{"formula": "Rb2SnF6", "space_group": "P-3m1", "property": "Mössbauer parameters", "of": {"nucleus": "119Sn"}, "method": {"name": "r²SCAN", "program": "dft", "known_error": "In our tests its isomer shifts missed 27 measured ones by 0.12 mm/s on average, and its splittings were typically a quarter off, and too large for tin(II)."}, "notes": ["The parameters are for atoms at rest. Velocities are for the γ ray of 23.87 keV. The splitting has the sign of eQVzz, for the excited level's tabulated quadrupole moment Q of −132 mb (Stone, IAEA, INDC(NDS)-0833, 2021).", "The isomer shift is against CaSnO₃ or SnO₂, from the density at the nucleus by a straight line that is fitted to the measured shifts of 27 sites. How well it ranks similar crystals hasn't been tested.", "Spin–orbit coupling is left out, which can move the gradients at and beside Sn. In our tests it moved some heavy elements' by next to nothing, and Bi's in Bi₂Se₃ by over half.", "The remaining notes are on the crystal's structure and ground state.", "The gap of a halide in r²SCAN is typically 25 to 35% too narrow, by our tests."], "caution": "The crystal's structure or ground state is in some doubt; see the notes after the results.", "values": {"sites": {"Sn": {"isomer_shift_mm_per_s": -0.24, "quadrupole_splitting_mm_per_s": -0.28, "Vzz_1e21_V_per_m2": 3.33, "asymmetry": 0, "Vzz_axis": "along c"}}}, "structure": {"cell": {"a": 6.044, "c": 4.785}, "sites": [["Rb", "2d", "1/3", "2/3", 0.3001], ["Sn", "1a", 0, 0, 0], ["F", "6i", 0.1578, 0.8422, 0.7732]], "relaxed_in": "r²SCAN", "starting_structure": "a calculated one from the Materials Project"}, "ground_state": {"method": "r²SCAN", "program": "dft", "energy_above_hull_meV_per_atom": 0, "magnetic_order": "none"}, "notes_on_the_results": {"notes": ["By Löwdin's projections, Sn's valence shell holds 0.72 s and 1.26 p electrons, of which the p orbital along the axis of Vzz holds 0.41 electrons, and the two across it 0.43 each on average. These counts move charge from anions to cations, so they compare only between sites with like neighbours, and to about 0.03 electron. In our tests an imbalance of under 0.2 electron followed the gradient poorly. In a few test crystals an s electron was worth about +3.6 mm/s of shift, and a p electron −0.4.", "The remaining notes are on the crystal's structure and ground state.", "Learned potentials relaxed some other structures of this formula and put them higher, and DFT didn't calculate them, so one may still be lower."]}, "run_times": {"this_property": ["r²SCAN single point with electric field gradients (9 atoms, 252 k-points): 4 s on 4 vCPUs (AMD EPYC).", "r²SCAN single point (9 atoms, 252 k-points): 8 s on 4 vCPUs (Intel Xeon).", "Together these used 48 vCPU-seconds."]}}